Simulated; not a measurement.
{"formula": "AgPtScO4", "space_group": "Imma", "property": "orbital make-up of the electronic states", "method": {"name": "r²SCAN, with Löwdin's projections of the states", "program": "our DFT code", "known_error": "In our tests on 61 crystals, our DFT code and VASP agreed within 0.05 eV on a centre and 1 point on a share nine times in ten, but another choice of orbitals often changes a share by 10 to 60% of itself, and typically moves a centre by 0.1 eV, or by 0.3 for an early metal's d and 0.7 for a metal's p."}, "notes": ["Our DFT code projects the states on free atoms' orbitals, made orthogonal by Löwdin's method, and our own script averages over energy, so counts and shares are approximate.", "A shell's centre is the mean energy of the middle 80% of its filled states, over all its element's atoms, and its marks are the means around their 10% and 90% points. Its count includes its share of the bonds, so a formally empty shell has one too.", "What a shell has below the lowest energy that is counted, as in the 2s bands of N, O and F, is left out, so its count can be short.", "Energies are from the valence-band top, and states are counted down to −12 eV. A shell may have gaps between its marks, so its centre is a mean and needn't be a level. Weight in a distant band can pull a mark far out, and the centre too.", "The shares of the highest filled and the lowest empty state are means over any states that are degenerate with them. Those within 0.3 eV can differ, since a flatter band nearby can outweigh that state.", "The rest of the states lies in shells that aren't named, such as most elements' outer s, or in no orbital, as between the atoms. Most metals' empty p shells aren't projected on, so their neighbours' counts and shares take in part of that weight.", "The d shell of Sc is wide enough to take in part of the neighbours' states, so its weight in the filled states can be too high.", "These states are calculated without spin–orbit coupling, which would split Pt 5d.", "The remaining notes are on the crystal's structure and ground state.", "r²SCAN puts Cu's and Ag's filled d levels too high, so such a compound's gap is typically 0.8 to 1.5 eV too narrow, and can close."], "values": {"filled_shells": {"Ag 4d": {"electrons_per_atom": 9.8, "centre_eV": -1.88, "lower_mark_eV": -4.0, "upper_mark_eV": -0.6}, "Pt 5d": {"electrons_per_atom": 7.7, "centre_eV": -4.0, "lower_mark_eV": -7.0, "upper_mark_eV": -0.9}, "Sc 3d": {"electrons_per_atom": 1.1, "centre_eV": -3.97, "lower_mark_eV": -6.4, "upper_mark_eV": -1.2}, "O 2p": {"electrons_per_atom": 4.9, "centre_eV": -3.96, "lower_mark_eV": -6.6, "upper_mark_eV": -1.0}}, "shares_within_0.3_eV_of_the_valence_band_top_percent": {"O 2p": 44, "Ag 4d": 33, "Pt 5d": 18, "Sc 3d": 1, "the rest": 3}, "shares_within_0.3_eV_of_the_conduction_band_bottom_percent": {"Pt 5d": 47, "O 2p": 29, "Sc 3d": 5, "Ag 4d": 3, "the rest": 16}, "shares_of_the_highest_filled_state_percent": {"O 2p": 50, "Ag 4d": 35, "Pt 5d": 12, "Sc 3d": 1, "the rest": 2}, "shares_of_the_lowest_empty_state_percent": {"Pt 5d": 40, "O 2p": 22, "Ag 4d": 5, "the rest": 33}}, "structure": {"cell": {"a": 6.351, "b": 6.472, "c": 8.838}, "sites": [["Ag", "4e", 0, 0.25, 0.6264], ["Pt", "4c", 0.25, 0.25, 0.25], ["Sc", "4a", 0, 0, 0], ["O", "8h", 0, 0.0513, 0.2405], ["O", "8i", 0.2114, 0.25, 0.0199]], "relaxed_in": "r²SCAN", "starting_structure": "a calculated one from the Alexandria database"}, "ground_state": {"method": "r²SCAN", "program": "our DFT code", "energy_above_hull_meV_per_atom": 91, "magnetic_order": "none"}, "run_times": {"this_property": ["Our DFT code, r²SCAN single point with density of states (14 atoms, 6×6×6 k-mesh, 12×12×12 k-mesh for the density of states): 26 s on 16 vCPUs (AMD EPYC)."]}}